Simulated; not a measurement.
{"formula": "C7H10F6O3", "space_group": "P2_1", "property": "band gap under pressure", "method": {"name": "r²SCAN+rVV10, from cells of slightly less and more volume with the shape and atoms relaxed, at 0 K", "program": "dft", "known_error": "In our tests of r²SCAN on nine mostly stiff crystals without moments, the gap's dE/d ln V was on average 1.0 eV from the measured one and its dE/dP 7 meV per GPa, though a soft crystal's error per GPa can be many times that."}, "notes": ["Its molecules, chains or layers are only weakly bound to one another, so the modulus, and any slope per GPa, is rough.", "The remaining notes are on the crystal's structure and ground state.", "In a crystal of molecules, the gap in r²SCAN+rVV10 was typically 35 to 45% narrower than by G₀W₀ in our tests."], "structure": {"cell": {"a": 4.65, "b": 9.581, "c": 10.66, "beta": 99.55}, "sites": [["C", "2a", 0.0274, 0, 0.2407], ["C", "2a", 0.0808, 0.5904, 0.8748], ["C", "2a", 0.127, 0.8562, 0.2048], ["C", "2a", 0.2007, 0.7276, 0.833], ["C", "2a", 0.2672, 0.7767, 0.3222], ["C", "2a", 0.3224, 0.6238, 0.2953], ["C", "2a", 0.4909, 0.5542, 0.4136], ["H", "2a", 0.0982, 0.1159, 0.0739], ["H", "2a", 0.1471, 0.4872, 0.7029], ["H", "2a", 0.1166, 0.5671, 0.2718], ["H", "2a", 0.1292, 0.7824, 0.3957], ["H", "2a", 0.2078, 0.0534, 0.3001], ["H", "2a", 0.2262, 0.3415, 0.9194], ["H", "2a", 0.2845, 0.8683, 0.1398], ["H", "2a", 0.3412, 0.5567, 0.0416], ["H", "2a", 0.3661, 0.1724, 0.8061], ["H", "2a", 0.4735, 0.8278, 0.3605], ["O", "2a", 0.1158, 0.2762, 0.859], ["O", "2a", 0.3085, 0.5193, 0.9543], ["O", "2a", 0.4782, 0.6023, 0.1941], ["F", "2a", 0.0035, 0.3018, 0.2426], ["F", "2a", 0.2408, 0.111, 0.5537], ["F", "2a", 0.3041, 0.8088, 0.9341], ["F", "2a", 0.3543, 0.5685, 0.515], ["F", "2a", 0.4233, 0.7064, 0.7696], ["F", "2a", 0.4709, 0.9176, 0.6034]], "relaxed_in": "r²SCAN+rVV10", "starting_structure": "a measured one from the Crystallography Open Database"}, "values": {"gap_slope_with_pressure_meV_per_GPa": 113, "gap_slope_with_log_volume_eV": -1.28, "least_direct_gap_slope_with_log_volume_eV": -2.11, "hydrostatic_bulk_modulus_GPa": 11.3}, "ground_state": {"method": "r²SCAN+rVV10", "program": "dft", "energy_above_hull_meV_per_atom": 218, "band_gap_eV": 6.63, "magnetic_order": "none"}, "notes_on_the_results": {"notes": ["With 2% less and more volume (steps of 0.02 in ln V), and the shape and atoms relaxed, the pressure changes by +0.24 and −0.21 GPa, which is a bulk modulus of 11.3 GPa. Each 1% of volume changes a by 0.42%, b by 0.63% and c by 0.03%, and the angles too.", "The r²SCAN+rVV10 gap changes by +25 meV when squeezed and by −26 meV when stretched, so dE/d ln V is −1.28 eV and dE/dP is 113.5 meV per GPa.", "The least direct gap changes by +43 meV when squeezed and by −42 meV when stretched, so its dE/d ln V is −2.11 eV and its dE/dP is 187.7 meV per GPa.", "The remaining notes are on the crystal's structure and ground state.", "Its volume ends 9% smaller than in the measured structure from which it began. The calculation leaves out thermal and zero-point expansion."]}, "run_times": {"this_property": ["r²SCAN+rVV10 relaxation in a fixed cell, 9 runs (52 atoms, 84 k-points): from 35 s (1 step) to 3.3 min (8 steps) on 16 vCPUs (Intel Xeon), summing to 15 min.", "r²SCAN+rVV10 single point with band energies, 3 runs (52 atoms, 20 k-points, bands at 27 k-points): 16 to 30 s each on 16 vCPUs (Intel Xeon), summing to 67 s.", "Together these used 4.4 vCPU-hours."]}}